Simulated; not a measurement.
{"formula": "LaRh", "space_group": "Cmcm", "property": "surface energy and work function", "of": {"face": "(0 1 0)", "termination": "La, with Rh at 0.58 Å beneath it as cut"}, "method": {"name": "r²SCAN on a slab", "program": "dft", "known_error": "In our r²SCAN tests, work functions were 0.2 eV too low on average and up to 0.7 (37 faces of 16 crystals), and five elements' mean surface energies within 21% of measurement; compounds' are untested."}, "notes": ["The surface stress is rough: in our test on one face of a metal, it went from 0.8 to 1.9 N/m with the mesh and the thickness.", "The cut breaks 24.4 La–La (3.85 Å) and 12.2 La–Rh (3.15 Å) bonds per nm², for the two new faces together.", "The slab is bare and stoichiometric. A learned potential (PET-OMat) chose its cut and starting positions, from which r²SCAN relaxed it. A reconstruction may have been missed, and no other thickness was tried."], "values": {"surface_energy_J_per_m2": 0.7, "work_function_eV": 2.75, "tensile_surface_stress_averaged_over_directions_N_per_m": 2.1, "outer_atoms_move_out_from_slab_middle_A": {"La": 0.0}}, "structure": {"cell": {"a": 3.972, "b": 11.518, "c": 4.13}, "sites": [["La", "4c", 0, 0.1383, 0.25], ["Rh", "4c", 0, 0.4118, 0.25]], "relaxed_in": "r²SCAN", "starting_structure": "a calculated one from the Materials Project", "slab": {"atoms": 12, "thickness_A": 17.3, "surface_cell": {"a": 3.97, "b": 4.13, "gamma": 90.0}}}, "ground_state": {"method": "r²SCAN", "program": "dft", "energy_above_hull_meV_per_atom": 43, "magnetic_order": "none"}, "notes_on_the_results": {"notes": ["The remaining notes are on the crystal's structure and ground state.", "The crystal lies 43 meV per atom above another structure of this formula, one from Alexandria in space group P6_3/mmc."]}, "run_times": {"this_property": ["The learned potential PET-OMat, first guess at the structure, which DFT may not use (4 atoms): 7 s on 4 vCPUs (Intel Xeon).", "The learned potential PET-OMat, screening and relaxations of candidate slabs, 3 runs (at most 112 atoms): from 31 s (1 face) to 78 s (12 faces) on 16 vCPUs (Intel Xeon), summing to 2.4 min.", "r²SCAN relaxation in a fixed cell, 4 runs (cell with vacuum): from 19 s (12 atoms, 90 k-points, 4 steps) to 3.3 min (32 atoms, 30 k-points, 6 steps) on 16 vCPUs (AMD EPYC), summing to 5.3 min.", "r²SCAN single point, 5 runs: from 19 s (12 atoms, 196 k-points, cell with vacuum) to 2.2 min (32 atoms, 63 k-points, cell with vacuum) on 16 vCPUs (AMD EPYC), summing to 4.0 min.", "r²SCAN single point, 3 runs (4 atoms): from 19 s (3,136 k-points) to 39 s (2,268 k-points) on 4 vCPUs (AMD EPYC), summing to 93 s.", "Together these used 3.2 vCPU-hours.", "These runs were for 4 cuts of its faces together."]}}